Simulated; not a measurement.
{"formula": "V3Si", "space_group": "Pm-3n", "property": "plasma frequency and Fermi velocity", "method": {"name": "r²SCAN", "program": "The DFT code and BoltzTraP2 26.3.1", "known_error": "In our tests on 28 metals, its plasma frequencies missed the measured ones by 13% in the median and were mostly too high, most of all in the magnets Fe and FeSn, at 1.7 and 2.6 times the measured."}, "notes": ["BoltzTraP2 interpolated the bands from 85 irreducible k-points. The sums over the Fermi surface are at 300 K, without spin–orbit coupling. The plasma frequency is Drude's, unscreened. All electrons are taken to have one mean free path λ, which isn't calculated. Correlations that make electrons heavier are left out.", "These are the figures of the magnetic order that is given, and can change much with that order."], "caution": "The crystal's structure or ground state is in some doubt; see the notes after the results.", "values": {"plasma_frequency_eV": 3.37, "rms_fermi_velocity_1e5_m_per_s": 2.17, "resistivity_times_mean_free_path_1e-16_ohm_m2": 10.1, "spin_polarisation_of_current_percent": -42}, "measured": ["The measured plasma energy is 2.9 eV, by far-infrared transmission, on a film (Perkowitz et al., Physical Review B, 1985).", "Measured: plasma energy 3.4 eV (Drude fit to optical constants)."], "structure": {"cell": {"a": 4.677}, "sites": [["V", "6c", 0.25, 0, 0.5], ["Si", "2a", 0, 0, 0]], "relaxed_in": "r²SCAN", "starting_structure": "a measured one from the Crystallography Open Database"}, "ground_state": {"method": "r²SCAN", "program": "dft", "energy_above_hull_meV_per_atom": 0, "magnetic_order": "ferromagnetic", "kind_of_order_is_decided_in_this_method": false}, "notes_on_the_results": {"notes": ["The mean plasma frequency is 1.82 eV for the majority spin and 2.84 eV for the minority spin, which add in squares. In these sums the two spins have 0.40 and 0.78 states per eV and atom, with root-mean-square velocities of 2.01 and 2.24 × 10⁵ m/s. With one relaxation time, the current's spin polarisation is 42%, in favour of the minority spin.", "The remaining notes are on the crystal's structure and ground state.", "The magnetic order is undecided, since the lowest states are too close to rank with confidence. DFT often gives a metal weak moments that the real one lacks, so this one's may not be real."]}, "run_times": {"this_property": ["r²SCAN single point with band energies, 2 runs (8 atoms, 864 k-points, spin-polarised): 19 s (bands at 85 k-points) and 44 s (bands at 40 k-points) on 4 vCPUs.", "r²SCAN single point with band energies (8 atoms, 864 k-points, bands at 320 k-points, spin-polarised): 13 s on 16 vCPUs (AMD EPYC).", "BoltzTraP2, band interpolation and Boltzmann transport, 2 runs (8 atoms, 20 bands): 9 s (40 irreducible k-points) and 10 s (85 irreducible k-points) on 4 vCPUs (AMD EPYC).", "Together these used 8.9 vCPU-minutes."]}}